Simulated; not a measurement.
{"formula": "BaAg2SnTeSe3", "space_group": "P1", "property": "surface energy and band edges", "of": {"face": "(0 1 -1)", "terminations": ["half a plane of Ba, with Se at 0.66 Å beneath it as cut", "half a plane of Ba, with Se at 0.78 Å beneath it as cut"]}, "method": {"name": "r²SCAN+rVV10 on a slab, with HSE06 for the band edges that are marked so", "program": "dft", "known_error": "In our tests on ten faces, ionisation energies were on average 0.4 eV off in HSE06 and 0.8 in r²SCAN, and up to 1.1 and 1.7 too low (MgO), and seven faces' affinities 0.3 and 0.4 eV off on average, and up to 0.9 and 1.2; the surface energy is untested."}, "notes": ["The cut leaves half of one plane on each side, and a face that ends in a whole plane can have very different values.", "The cut breaks 7.3 Ba–Se (3.42 to 3.57 Å), 4.8 Ag–Se (2.88 to 3.05 Å) and 2.4 Ba–Te (3.53 Å) bonds per nm², for the two new faces together.", "The slab's two sides differ, so its energy and stress are their means, and any pair of numbers is in the order of the terminations.", "The slab is bare and stoichiometric. A learned potential (PET-OMat) chose its cut and starting positions, from which r²SCAN+rVV10 relaxed it, with its middle held. A reconstruction may have been missed.", "The values leave out spin–orbit coupling.", "The remaining notes are on the crystal's structure and ground state.", "r²SCAN+rVV10 puts Cu's and Ag's filled d levels too high, so such a compound's gap is typically 0.6 to 1.1 eV too narrow, and can close."], "structure": {"cell": {"a": 6.677, "b": 6.653, "c": 6.817, "alpha": 114.74, "beta": 111.59, "gamma": 101.14}, "sites": [["Ag", "1a", 0, 0, 0], ["Ag", "1a", 0.3322, 0.3687, -0.0003], ["Ba", "1a", 0.6723, 0.1804, 0.4763], ["Sn", "1a", 0.1966, 0.7089, 0.5165], ["Te", "1a", 0.8056, 0.3228, 0.0826], ["Se", "1a", 0.1681, 0.0848, 0.5194], ["Se", "1a", 0.2069, 0.7188, 0.8975], ["Se", "1a", 0.554, 0.6612, 0.4856]], "relaxed_in": "r²SCAN+rVV10", "starting_structure": "a calculated one from the Open Quantum Materials Database", "slab": {"atoms": 64, "thickness_A": 22.5, "surface_cell": {"a": 6.83, "b": 12.17, "gamma": 95.7}}}, "values": {"mean_surface_energy_J_per_m2": 0.51, "ionisation_energy_eV": [3.23, 3.18], "electron_affinity_eV": [2.85, 2.79], "ionisation_energy_hse06_eV": [3.46, 3.42], "electron_affinity_hse06_eV": [2.6, 2.56], "mean_tensile_surface_stress_averaged_over_directions_N_per_m": 0.1, "outer_atoms_move_out_from_slab_middle_A": [{"Ba": -0.51}, {"Ba": -0.54}]}, "ground_state": {"method": "r²SCAN+rVV10", "program": "dft", "energy_above_hull_meV_per_atom": 27, "magnetic_order": "none"}, "run_times": {"this_property": ["The learned potential PET-OMat, first guess at the structure, which DFT may not use (8 atoms): 8 s on 4 vCPUs (Intel Xeon).", "The learned potential PET-OMat, screening and relaxations of candidate slabs, 6 runs (at most 128 atoms): from 54 s (1 face) to 2.6 min (13 faces) on 16 vCPUs, summing to 8.0 min.", "r²SCAN+rVV10 single point, 27 runs: from 9 s (8 atoms, 128 k-points) to 5.5 min (64 atoms, 32 k-points, cell with vacuum) on 16 vCPUs, summing to 39 min.", "r²SCAN+rVV10 relaxation in a fixed cell, 4 runs (cell with vacuum): from 34 s (24 atoms, 9 k-points, 6 steps) to 14 min (64 atoms, 8 k-points, 12 steps) on 16 vCPUs, summing to 18 min.", "r²SCAN+rVV10 single point with band energies, 2 runs (cell with vacuum): 2.1 min (40 atoms, 16 k-points, bands at 20 k-points) and 5.1 min (64 atoms, 15 k-points, bands at 17 k-points) on 16 vCPUs (Intel Xeon).", "r²SCAN+rVV10 single point with band energies, 2 runs (8 atoms, bands at 1 k-point): 20 s (4×4×4 k-mesh) and 27 s (100 k-points) on 4 vCPUs (Intel Xeon).", "HSE06 single point with band energies (8 atoms, 4×4×4 k-mesh, bands at 2 k-points): 41 s on 16 vCPUs (AMD EPYC).", "HSE06 single point, 3 runs: from 27 s (8 atoms, 4×4×4 k-mesh) to 8.6 min (48 atoms, 6 k-points, cell with vacuum) on 16 vCPUs (AMD EPYC), summing to 10 min.", "Together these used 22 vCPU-hours.", "These runs were for 8 cuts of its faces together."]}}